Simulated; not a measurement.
{"formula": "SnTeSe4", "space_group": "P2/m", "property": "relaxed structure and formation energy", "method": {"name": "r²SCAN+rVV10", "program": "dft", "known_error": "On layered crystals in our tests, it missed measured formation enthalpies by 0.08 eV per atom and volumes by 1.9% on average. Its competing phases and elements may have used one too. Put on one zero, their energies agreed within 0.13 meV per atom in nine of ten, but about one magnetic run in fifty ended in another state."}, "notes": ["A learned potential took the relaxation's first steps, and DFT finished it. No distortion of lower symmetry was looked for, except any that an order of spins or orbitals brings, so the crystal may be unstable against one.", "The values with spin–orbit coupling rest on a further run, with no atom moved. All the others leave it out.", "The hull is built from a list of measured and predicted phases of these elements, in the same method. Most of those were relaxed by a learned potential and then loosely by DFT, which in a few left the potential's cell as it was.", "A label such as Se1 counts that element's sites, in the structure's order.", "The formation energy is relative to grey Sn, trigonal Te and trigonal Se.", "Our list of phases has no other structure of this formula, so none was compared."], "caution": "Some of these results are doubtful; see the notes after them.", "values": {"formation_energy_eV_per_atom": -0.21, "energy_above_hull_meV_per_atom": 19, "cohesive_energy_eV_per_atom": 3.01, "band_gap_eV": 0.0, "states_at_fermi_level_per_eV_per_atom": 0.04, "unenhanced_sommerfeld_coefficient_mJ_per_K2_per_mol_of_atoms": 0.1, "density_g_per_cm3": 5.71, "volume_Å3_per_atom": 27.27, "magnetic_order": "none", "formation_energy_with_spin_orbit_eV_per_atom": -0.201, "band_gap_with_spin_orbit_eV": 0.0, "states_at_fermi_level_with_spin_orbit_per_eV_per_atom": 0.04, "dimensions_of_bonding": 2, "is_polar": false, "nearest_neighbours_Å": {"Sn–Se": 2.72, "Te–Se": 2.8}, "neighbours": {"Sn": "6 Se (4 at 2.72 and 2 at 2.73 Å) [SnSe₆ octahedron]", "Te": "6 Se (4 at 2.80 and 2 at 2.81 Å) [TeSe₆ octahedron]", "Se1": "1 Sn at 2.73 Å and 2 Te at 2.80 Å", "Se2": "2 Sn at 2.72 Å and 1 Te at 2.81 Å"}, "shortest_distances_of_other_pairs_Å": {"Sn–Sn": 3.88}, "lowest_mixture_of_other_formulas": [{"formula": "SnSe2", "space_group": "P-3m1", "share_of_atoms": 0.5, "formation_energy_eV_per_atom": -0.443, "structure_is_from": "the Materials Project"}, {"formula": "TeSe2", "space_group": "C2", "share_of_atoms": 0.5, "formation_energy_eV_per_atom": -0.014, "structure_is_from": "the Materials Project"}], "energy_above_that_mixture_meV_per_atom": 19}, "structure": {"cell": {"a": 6.713, "b": 3.881, "c": 6.655, "beta": 109.32}, "sites": [["Sn", "1a", 0, 0, 0], ["Te", "1e", 0.5, 0.5, 0], ["Se", "2m", 0.2383, 0, 0.7379], ["Se", "2n", 0.2399, 0.5, 0.2545]], "relaxed_in": "r²SCAN+rVV10", "before_relaxation": {"source": "a calculated one from the Alexandria database", "space_group": "P2/m", "cell": {"a": 6.785, "b": 3.929, "c": 7.213, "beta": 108.25}, "sites": [["Sn", "1a", 0, 0, 0], ["Te", "1e", 0.5, 0.5, 0], ["Se", "2m", 0.2442, 0, 0.7588], ["Se", "2n", 0.2353, 0.5, 0.2357]]}}, "notes_on_the_results": {"notes": ["The states at the Fermi level are averaged over about 0.1 eV. Its bands overlap so little that this average may be what gives it most of them, so they and the Sommerfeld coefficient are only rough.", "Through its 6 Se, Sn shares edges with 2 Sn and 4 Te. Through its 6 Se, Te shares edges with 4 Sn and 2 Te.", "The strongest bonds, judged by their lengths, form layers, and the shortest contact between those is Se–Se at 3.68 Å.", "No moments survive from a start with parallel spins.", "It has no gap, as the valence and conduction bands overlap, by at least 0.09 eV.", "With spin–orbit coupling it has no gap, as the valence and conduction bands overlap by at least 0.07 eV. Without it there is none, as they overlap by at least 0.09 eV. The two overlaps come from different k-points, so a change in them needn't all be the coupling's.", "Its bands, in r²SCAN+rVV10, touch or overlap only slightly, and that functional can close a real gap."]}, "run_times": {"relaxation_and_ground_state": ["The learned potential PET-MAD, first guess at the structure, which DFT may not use (6 atoms): 10 s on 4 vCPUs (AMD EPYC).", "r²SCAN+rVV10 single point, 2 runs (6 atoms): 8 s (224 k-points, light settings) and 12 s (54 k-points, spin-polarised) on 4 vCPUs (AMD EPYC).", "r²SCAN+rVV10 single point (6 atoms, 224 k-points, spin-polarised, light settings): 10 s on 16 vCPUs (AMD EPYC).", "r²SCAN+rVV10 relaxation, 2 runs (6 atoms): 18 s (240 k-points, 7 steps) and 33 s (560 k-points, 6 steps) on 16 vCPUs (AMD EPYC).", "r²SCAN+rVV10 single point with band energies, 2 runs (6 atoms, 250 k-points): 16 s (bands at 386 k-points) and 25 s (bands at 1,228 k-points) on 16 vCPUs (AMD EPYC).", "r²SCAN+rVV10 single point with band energies (6 atoms, 250 k-points, bands at 37 k-points): 18 s on 4 vCPUs (AMD EPYC).", "r²SCAN+rVV10 single point with density of states (6 atoms, 128 k-points, 1,024-point k-mesh for the density of states): 9 s on 16 vCPUs (AMD EPYC).", "r²SCAN+rVV10+SOC single point with density of states (6 atoms, 128 k-points, 1,024-point k-mesh for the density of states): 31 s on 16 vCPUs (AMD EPYC).", "r²SCAN+rVV10+SOC single point with band energies (6 atoms, 128 k-points, bands at 14 k-points): 14 s on 16 vCPUs (AMD EPYC).", "Together these used 45 vCPU-minutes."]}}